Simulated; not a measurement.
{"step": "SiH2Cl2* → SiHCl2* + H*", "covered_by": "CH3*, 14 in the cell, or 10.3 a nm²", "face": "C54-TiSi₂(111)", "about": "Part of a network of reactions for the thermal atomic layer deposition of TiSi2 on itself. The slab was cut from the crystal at rev-vdW-DF2's lattice (a = 4.805, b = 8.267, c = 8.541 Å), and is 6.9 Å thick, with its lowest 42% of atoms held and Si outermost. In rev-vdW-DF2 it had the lowest surface energy of 26 endings of 9 low-index faces that aren't polar, each in its smallest cell, at chemical potentials midway between those of the film's equilibria with its two neighbouring solids. In rev-vdW-DF2's tests of this slab with Cl, CO and an adatom, a finer k-mesh than the energies' moved an energy of adsorption by up to 0.01 eV (1.1%), a wider cell (where the site was the same) by 0.006 eV (0.5%), and more held layers by 0.04 eV (3.5%), where the percentages are of those energies' mean size. The film is taken to be this form of the crystal, though it may grow in another, or be amorphous.", "method": "Plane-wave PAW DFT in our DFT code. rev-vdW-DF2 made the structures and vibrations, from starts that learned potentials proposed, and r²SCAN+rVV10, optB88-vdW and RPBE are single points on those structures. optB88-vdW is close kin to rev-vdW-DF2, so their agreement shows little. RPBE has no dispersion, so it binds large fragments too weakly, to the slab and to each other. A star marks what is adsorbed. Energies are electronic, with no zero-point energy unless they say so. PET-MAD ran with D3 dispersion. The slab is Ti24Si48, with its lowest 30 atoms held, in a cell of 1.36 nm² by 27.5 Å, with a dipole correction. Its k-mesh is 2×2 shifted for structures and 3×3 for energies, which are extrapolated from a Gaussian smearing of 0.2 eV. Each energy had a search for lower electronic states. rev-vdW-DF2's also tested for a magnet, and the other methods have spin only where it found one. In a bond or a structure the slab's atoms are marked (s) and the layer's (l), and z is from the slab's highest atom under the layer alone. Atoms count as bonded within 1.22 times the sum of their covalent radii plus 0.1 Å, and hollows of different stacking aren't told apart. Wavenumbers are with the slab held still, so by the reduced mass the stretch of a bond to one of its atoms is too low, by up to about half where that atom is much the lighter. The layer is held still too, so the stretch of a heavy atom's bond to one of its light atoms can be several times too low. The layer's copies are spectators, and whatever the equation names is added to them. Every structure has that same count, which stay whole on the slab but are arranged anew, and its energy is taken against the layer alone, as its own search arranged it, which needn't be the lowest way. What is added can squeeze the spectators into the rest of a small cell, which can cost more than on a wide face at this coverage. Only a metal atom that is added, bare or in a complex, may bond to spectators, and not if one of its ligands is their like. Any other bond to one counts as another species, and so as another step. Whether such a layer would form, or last at a process's temperature, isn't tested here. Each reactant and product is at its lowest found, in a cell of its own with the whole layer. But SiH2Cl2* was sought by landing the free molecule, so a lower form may lie behind a barrier. A path may pass through such a form, and the values still count from the given one.", "the_layer_alone_in_rev-vdW-DF2": {"copies_by_their_bonds": {"C to 1 Si": 9, "C to 1 Si and 1 Ti; H to 1 Ti": 3, "C to 1 Si and 1 Ti": 1, "C to 1 Si and 2 Ti; H to 1 Ti (×2)": 1}, "it_rebuilds_the_face": "It moves atoms of the slab by up to about 1.6 Å."}, "search": "The learned potential PET-MAD began 18 scans and 40 guesses with the bonds half made, tried tops in 64 further arrangements of the spectators, and refined the lowest. DFT tried 3 of its lowest paths, and a lower one may exist. Moves between sites, of the spectators too, are taken to be faster than the step.", "known_errors": ["Against 15 barriers of small molecules on Ru, Rh, Ir and NiAl, derived from measurements (three are those of functionals that match molecular beams, one of them RPBE), the mean absolute error was 0.41 eV (46% of the mean size) in rev-vdW-DF2, 0.50 (55%) in r²SCAN+rVV10, 0.35 (39%) in optB88-vdW and 0.16 (18%) in RPBE. On average rev-vdW-DF2 put the 7 from the gas 0.56 eV (77%) too low, the 5 splittings on the surface 0.29 eV (31%) too low and the 3 recombinations 0.28 eV (22%) too high. In rev-vdW-DF2, 29 differences between them of over 0.2 eV (0.87 on average) were 58% off, and 86% had the right sign. So rev-vdW-DF2 missed our pass mark (0.2 eV and 25%, with differences under 50% off and 85% right in sign). RPBE met it. Trends between faces are barely tested. No measured case had a halogen, a precursor or a large ligand, or was on Mo or a silicide.", "That check is of clean faces. Among spectators only two values were checked, water's binding among O on Ru and CO's barrier to burning among O on Rh (with 0.44 of a layer, against the measured 0.5), and the mean absolute error was 0.18 eV (20% of the mean size) in rev-vdW-DF2, 0.33 (37%) in r²SCAN+rVV10, 0.18 (21%) in optB88-vdW and 0.27 (30%) in RPBE. These are too few for a pass.", "A lower arrangement may exist. A fragment that is no step's reactant has seldom had such a start.", "Of 161 random states and tops on covered faces, a search twice as long from another seed found one lower by over 0.1 eV for 29 (18%), by 1.12 eV at most, and only a higher one for 25. It found one for 1 of the 2 that had none.", "In 14 random cases with no spin in the narrower cells, VASP's r²SCAN+rVV10 gave the saddles' heights over their two ends within 0.008 eV of this program's on average (1.0% of their mean size), and 0.04 eV at worst."], "outcome": "The top is a saddle that was converged on DFT's forces, with a negative curvature along its mode. DFT relaxations from its two sides gave the structures before and after it. Those could stop at 0.05 eV/Å, so either may be a shelf and no true minimum.", "top_above_the_reactants_eV": {"covered": {"rev-vdW-DF2": 1.75, "r²SCAN+rVV10": 1.94, "optB88-vdW": 1.78, "RPBE": 2.44, "range": "0.69 eV, 35% of their mean size (0.19 eV without RPBE)"}}, "top_above_the_free_molecule_eV": {"covered": {"r²SCAN+rVV10": 1.65, "optB88-vdW": 1.4, "RPBE": 2.6, "signs": "agree"}}, "top_above_the_products_eV": {"covered": {"rev-vdW-DF2": 0.98, "r²SCAN+rVV10": 1.06, "optB88-vdW": 0.92, "RPBE": 1.23, "range": "0.31 eV, 30% of their mean size (0.14 eV without RPBE)"}}, "reaction_energy_eV": {"covered": {"rev-vdW-DF2": 0.77, "r²SCAN+rVV10": 0.89, "optB88-vdW": 0.86, "RPBE": 1.2, "range": "0.43 eV, 46% of their mean size (0.12 eV without RPBE)", "signs": "agree"}, "clean": {"rev-vdW-DF2": -0.51, "r²SCAN+rVV10": -0.47, "optB88-vdW": -0.53, "RPBE": -0.44}}, "rates": {"about": "By transition-state theory, at kT/h over the highest in free energy of the top and the two sides, with no tunnelling, diffusion or count of equivalent paths. Where two fragments meet, a constant is per site, and is to be multiplied by both coverages. The adsorbate's atoms vibrate harmonically on a rigid slab, with imaginary modes and those under 50 cm⁻¹ raised to that, which understates the entropy of what is loosely bound. They leave out the layer's own vibrations and the entropy of its arrangements.", "°C": [200, 300, 400], "forward": {"rev-vdW-DF2_zero_point_change_to_the_top_eV": -0.1, "rev-vdW-DF2_prefactor_over_the_top_at_300_°C_per_s": "1.3e+12", "log10_rate_constant_per_s": {"rev-vdW-DF2": [-5.5, -2.4, -0.2], "r²SCAN+rVV10": [-7.6, -4.1, -1.6], "optB88-vdW": [-5.8, -2.6, -0.4], "RPBE": [-12.8, -8.4, -5.3], "range": [7.3, 6.0, 5.1], "range_without_RPBE": [2.1, 1.7, 1.4]}}, "backward": {"rev-vdW-DF2_zero_point_change_to_the_top_eV": -0.05, "rev-vdW-DF2_prefactor_over_the_top_at_300_°C_per_s": "1.4e+12", "log10_rate_constant_per_s": {"rev-vdW-DF2": [2.2, 4.0, 5.2], "r²SCAN+rVV10": [1.4, 3.3, 4.7], "optB88-vdW": [2.9, 4.6, 5.7], "RPBE": [-0.4, 1.8, 3.3], "range": [3.3, 2.8, 2.4], "range_without_RPBE": [1.5, 1.3, 1.0]}}, "from_the_gas": {"about": "Of an ideal gas that is trapped at every collision, and then either leaves or takes this step, on 15 sites a nm². It assumes a free way to where the path begins, which may be a ready hole in the layer, so the real chance may be orders of magnitude lower.", "collisions_per_site_and_s_at_10_Pa": [8000.0, 7300.0, 6700.0], "log10_chance_per_collision_if_the_way_in_is_free": {"rev-vdW-DF2": [-18.9, -16.1, -14.1], "r²SCAN+rVV10": [-20.8, -17.7, -15.4], "optB88-vdW": [-18.2, -15.5, -13.6], "RPBE": [-30.9, -26.0, -22.5], "range": [12.7, 10.5, 8.9], "range_without_RPBE": [2.6, 2.2, 1.8]}}}, "in_rev-vdW-DF2": {"apart": {"SiH2Cl2*": "it lies clear of the slab", "SiHCl2*": "it lies clear of the slab", "H*": "H to 1 Si and 1 Ti"}, "along_the_path": {"before": {"eV_against_the_top_on_the_structures_mesh": -1.5, "parting_Si2–H3_Å": 1.48, "bonded": "it lies clear of the slab"}, "top": {"eV_against_the_top_on_the_structures_mesh": 0.0, "parting_Si2–H3_Å": 2.57, "bonded": "H to 1 Si"}, "after": {"eV_against_the_top_on_the_structures_mesh": -0.04, "parting_Si2–H3_Å": 3.15, "bonded": "H to 1 Si and 1 Ti"}}, "at_the_top": {"bonds_to_the_slab_Å": {"H3–Si(s)": [1.61]}, "own_bonds_Å": {"Cl1–Si2": 2.14, "Si2–H4": 1.52, "Si2–Cl5": 2.16}, "bader_charge_e": -0.99, "bader_charges_e": {"Cl1": -0.74, "Si2": 1.68, "H3": -0.55, "H4": -0.63, "Cl5": -0.74}, "work_function_eV": {"the_layer_alone": 3.66, "with_it": 4.88}, "wavenumbers_cm-1": "46i 18 45 54 80 128 160 372 403 442 667 706 709 1548 1973", "to_the_nearest_spectators_Å": ["Si2–H(l) 2.65", "Si2–H(l) 2.75", "Si2–H(l) 2.76"], "structure_Å": "Cl1 0.00 0.00 4.15; Si2 1.39 1.19 3.04; H3 1.92 0.87 0.55; H4 2.69 0.87 3.76; Cl5 1.06 3.17 3.83; Si(s) 2.93 1.74 -0.34; H(l) -0.05 0.62 0.90; H(l) 2.26 -0.92 1.52; H(l) -0.43 2.34 1.31"}}, "notes": ["On the clean face's lowest proposed path DFT found no saddle, as it only falls towards the products, so there is no top to compare.", "SiH2Cl2* is bound differently on the clean face (Si to 2 Si and 1 Ti; H to 1 Si and 1 Ti), so the two faces' values are of unlike states.", "SiHCl2* is bound differently on the clean face (Si to 1 Ti), so the two faces' values are of unlike states.", "In RPBE the reactant lies above the free molecule at this structure, so barriers and rates from that state mean little there."], "doubts": ["Some of these results are doubtful; see the notes after them."], "notes_on_the_results": {"doubts": ["SiH2Cl2*, with the layer, moves an atom of the slab by about 2.08 Å, so it doesn't simply lie on the face as that was cut.", "In rev-vdW-DF2 1 of 6 starts of SiH2Cl2* didn't stay as they were. The lowest of those moved an atom of the surface by 2.4 Å, 0.28 eV below the given state, which may be short-lived.", "In rev-vdW-DF2 2 of 5 starts of SiH2Cl2* on the clean face didn't stay as they were. The lowest of those became SiHCl2* + H*, 0.19 eV below the given state, which may be short-lived.", "SiHCl2*, with the layer, moves an atom of the slab by about 1.62 Å, so it doesn't simply lie on the face as that was cut.", "SiHCl2* has no bond to the surface, but a Bader charge of -0.48 e in rev-vdW-DF2. The energy of such a transfer of charge depends on the cell's area, and these functionals tend to overstate it.", "H*, with the layer, moves an atom of the slab by about 1.65 Å, so it doesn't simply lie on the face as that was cut.", "The top, with the layer, moves an atom of the slab by about 2.12 Å, so it doesn't simply lie on the face as that was cut.", "The top is taken against the reactant's rearranged layer too.", "Past the top one product has yet to bond to the surface. DFT didn't follow the rest of the way, so the barrier may be too low."]}, "run_times": ["a search for a fragment's layers with the learned potential PET-MAD (168 atoms): 6,295 s on 16 vCPUs (AMD EPYC).", "anneals by molecular dynamics, and relaxations with a learned potential, and not DFT (128 atoms): 128 s on one shared H100.", "relaxations with a learned potential, and not DFT (128 atoms): 2 s on one shared H100.", "rev-vdW-DF2 relaxation of a slab in our DFT code, 5 runs (128 atoms): 101 to 527 s each on 16 vCPUs (AMD EPYC, Intel Xeon).", "rev-vdW-DF2 single point on a slab in our DFT code, with a search for lower electronic states, 6 runs (128 to 133 atoms): 39 to 581 s each on 16 vCPUs (AMD EPYC, Intel Xeon).", "a search for a fragment's poses with the learned potential PET-MAD (77 atoms): 497 s on 16 vCPUs (AMD EPYC).", "a search for a step's saddles with the learned potential PET-MAD, 2 runs (77 to 133 atoms): 532 to 1,735 s each on 16 vCPUs (AMD EPYC, Intel Xeon).", "a search for a fragment's poses among spectators with the learned potential PET-MAD (133 atoms): 1,878 s on 16 vCPUs (Intel Xeon).", "rev-vdW-DF2 search for a saddle and its ends in our DFT code, with the learned potential PET-MAD choosing the steps (133 atoms): 2,964 s on 16 vCPUs (Intel Xeon).", "r²SCAN+rVV10 single point on a slab in our DFT code, with a search for lower electronic states, 3 runs (128 to 133 atoms): 119 to 388 s each on 16 vCPUs (AMD EPYC, Intel Xeon).", "optB88-vdW single point on a slab in our DFT code, with a search for lower electronic states, 3 runs (128 to 133 atoms): 42 to 57 s each on 16 vCPUs (AMD EPYC).", "RPBE single point on a slab in our DFT code, with a search for lower electronic states, 3 runs (128 to 133 atoms): 39 to 44 s each on 16 vCPUs (AMD EPYC).", "rev-vdW-DF2 force constants of an adsorbate by finite differences in our DFT code (133 atoms): 588 s on 16 vCPUs (Intel Xeon)."]}